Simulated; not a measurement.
{"formula": "AgIrAsO6", "space_group": "P-31c", "property": "altermagnetism and spin splitting", "method": {"name": "r²SCAN", "program": "dft", "known_error": "Its classing of a given order agreed with a second analysis for all 137 antiferromagnets in our tests, so it is as sure as the calculated order and structure."}, "notes": ["These values belong to the calculated collinear order, which may well not be the real one, and another order would have others.", "The values leave out spin–orbit coupling.", "The remaining notes are on the crystal's structure and ground state.", "Without a U, r²SCAN can turn an insulating oxide or halide with moments into a metal.", "The magnetic orders were compared without spin–orbit coupling, which is strong on Ir, and can change which is lowest.", "r²SCAN can give a metal moments that are too large, or that the real one lacks, and can choose the wrong order."], "caution": "The crystal's structure or ground state is in some doubt; see the notes after the results.", "structure": {"cell": {"a": 5.037, "c": 9.64}, "sites": [["Ag", "2b", 0, 0, 0], ["Ir", "2c", "1/3", "2/3", 0.25], ["As", "2d", "2/3", "1/3", 0.25], ["O", "12i", 0.0126, 0.3812, 0.6422]], "relaxed_in": "r²SCAN", "starting_structure": "a calculated one from the Alexandria database"}, "values": {"is_altermagnet": false, "largest_spin_moment_within_a_sphere_μB": 0.72}, "ground_state": {"method": "r²SCAN", "program": "dft", "energy_above_hull_meV_per_atom": 47, "magnetic_order": "antiferromagnetic"}, "notes_on_the_results": {"notes": ["In the calculated order, spins are opposed in 2/3 of the Ir–Ir pairs at 5.04 Å and in 2/3 at 5.63 Å. The real crystal's pattern can be another.", "It isn't an altermagnet, since a translation takes one spin's atoms to the other's, which makes the two spins' bands the same at every k-point. None of the orders that were searched is one.", "The remaining notes are on the crystal's structure and ground state.", "In its magnetic order, a distortion strains the crystal by up to 1.1% and shifts atoms by up to 0.03 Å, which is averaged out in the structure that is given."]}}